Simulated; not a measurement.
{"series": "SiH3N(CH3)2* → SiH2N(CH3)2* + H* on NbSi₂(10-12)", "what_changes": "the layer that covers the face", "about": "These values are gathered from the members' own records, and the series may have further members that aren't given here. A pair of members is compared in the methods that have both. The methods disagree on it if two put it in opposite orders, each by more than any stated margin, and it's otherwise too close to tell if one is within that margin. Signs are counted likewise. A percentage is null where the mean size is within the margin. Agreement between methods doesn't show that they're right.", "quantities": [{"quantity": "the top above the free molecule, in eV", "methods_and_checks": ["Plane-wave PAW DFT. rev-vdW-DF2 made the structures and vibrations, from starts that learned potentials proposed, and r²SCAN+rVV10, optB88-vdW and RPBE are single points on those structures. optB88-vdW is close kin to rev-vdW-DF2, so their agreement shows little. RPBE has no dispersion, so it binds large fragments too weakly, to the slab and to each other. A star marks what is adsorbed. Energies are electronic, with no zero-point energy unless they say so. PET-MAD ran with D3 dispersion. A covered cell keeps its whole layer, and no barrier to getting through that is counted. Against 15 barriers of small molecules on Ru, Rh, Ir and NiAl, derived from measurements (three are those of functionals that match molecular beams, one of them RPBE), the mean absolute error was 0.41 eV (46% of the mean size) in rev-vdW-DF2, 0.50 (55%) in r²SCAN+rVV10, 0.35 (39%) in optB88-vdW and 0.16 (18%) in RPBE. On average rev-vdW-DF2 put the 7 from the gas 0.56 eV (77%) too low, the 5 splittings on the surface 0.29 eV (31%) too low and the 3 recombinations 0.28 eV (22%) too high. In rev-vdW-DF2, 29 differences between them of over 0.2 eV (0.87 on average) were 58% off, and 86% had the right sign. So rev-vdW-DF2 missed our pass mark (0.2 eV and 25%, with differences under 50% off and 85% right in sign). RPBE met it. Trends between faces are barely tested. No measured case had a halogen, a precursor or a large ligand, or was on Mo or a silicide. That check is of clean faces. Among spectators only two values were checked, water's binding among O on Ru and CO's barrier to burning among O on Rh (with 0.44 of a layer, against the measured 0.5), and the mean absolute error was 0.18 eV (20% of the mean size) in rev-vdW-DF2, 0.33 (37%) in r²SCAN+rVV10, 0.18 (21%) in optB88-vdW and 0.27 (30%) in RPBE. These are too few for a pass."], "members": [{"member": "none", "rev-vdW-DF2": -1.64, "r²SCAN+rVV10": -1.78, "optB88-vdW": -1.45, "RPBE": -0.47}, {"member": "CH3O*, 6 in the cell, or 3.9 a nm²", "note": "Its own record lists doubts. ", "rev-vdW-DF2": -1.06, "r²SCAN+rVV10": -1.14, "optB88-vdW": -0.97, "RPBE": -0.02}, {"member": "N(CH3)2*, 6 in the cell, or 3.9 a nm²", "note": "On the lowest proposed path DFT found no saddle, and its start relaxed straight to the products. Its own record lists doubts. ", "rev-vdW-DF2": -0.42, "r²SCAN+rVV10": -0.56, "optB88-vdW": -0.33, "RPBE": 1.34}, {"member": "I*, 8 in the cell, or 5.2 a nm²", "note": "On the lowest proposed path DFT found no saddle, and its start relaxed straight to the products. Its own record lists doubts. ", "r²SCAN+rVV10": -0.62, "optB88-vdW": -0.51, "RPBE": 0.55}, {"member": "Br*, 10 in the cell, or 6.5 a nm²", "note": "Its own record lists doubts. ", "rev-vdW-DF2": 0.03, "r²SCAN+rVV10": 0.11, "optB88-vdW": 0.15, "RPBE": 1.86}, {"member": "CH3*, 12 in the cell, or 7.8 a nm²", "note": "Its own record lists doubts.", "rev-vdW-DF2": 0.05, "r²SCAN+rVV10": 0.12, "optB88-vdW": 0.1, "RPBE": 1.43}, {"member": "Cl*, 14 in the cell, or 9.1 a nm²", "note": "Its own record lists doubts. ", "rev-vdW-DF2": -0.31, "r²SCAN+rVV10": -0.21, "optB88-vdW": -0.24, "RPBE": 1.38}, {"member": "Si*, 21 in the cell, or 13.7 a nm²", "note": "Its own record lists doubts. ", "rev-vdW-DF2": -0.06, "r²SCAN+rVV10": -0.1, "optB88-vdW": -0.02, "RPBE": 0.78}, {"member": "F*, 25 in the cell, or 16.3 a nm²", "note": "Its own record lists doubts. ", "rev-vdW-DF2": 0.4, "r²SCAN+rVV10": 0.25, "optB88-vdW": 0.37, "RPBE": 1.39}, {"member": "Nb*, 26 in the cell, or 16.9 a nm²", "note": "On the lowest proposed path DFT couldn't converge this step's saddle, so the barrier is only an estimate, which may be too high or too low. Its own record lists doubts.", "rev-vdW-DF2": -3.29, "r²SCAN+rVV10": -3.61, "optB88-vdW": -3.13, "RPBE": -2.01}]}]}